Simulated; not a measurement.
{"formula": "Ca2Pd3Ga2", "space_group": "C2/m", "property": "relaxed structure and formation energy", "method": {"name": "r²SCAN", "program": "dft", "known_error": "On alloys and other crystals with few anions or none in our tests, it missed measured formation enthalpies by 0.05 eV per atom and volumes by 1.5% on average. Its competing phases and elements may have used any of our builds. Put on one zero, their energies agreed within 0.13 meV per atom in nine of ten, but about one magnetic run in fifty ended in another state."}, "notes": ["A learned potential took the relaxation's first steps, and DFT finished it. No distortion of lower symmetry was looked for, except any that an order of spins or orbitals brings, so the crystal may be unstable against one.", "The hull is built from a list of measured and predicted phases of these elements, in the same method. Most of those were relaxed by a learned potential and then loosely by DFT, which in a few left the potential's cell as it was.", "In our tests the cohesive energies of 22 transition metals missed by 0.4 eV per atom on average, and a compound carries its elements' errors in proportion.", "The states at the Fermi level are averaged over about 0.1 eV.", "A label such as Pd1 counts that element's sites, in the structure's order.", "The formation energy is relative to fcc Ca, fcc Pd (ferromagnetic in r²SCAN, unlike the real metal; the moments lower that metal by about 10 meV per Pd atom) and α-Ga.", "Our list of phases has no other structure of this formula, so none was compared."], "values": {"formation_energy_eV_per_atom": -0.735, "energy_above_hull_meV_per_atom": 69, "cohesive_energy_eV_per_atom": 3.9, "band_gap_eV": 0.0, "states_at_fermi_level_per_eV_per_atom": 0.41, "unenhanced_sommerfeld_coefficient_mJ_per_K2_per_mol_of_atoms": 0.96, "density_g_per_cm3": 6.55, "volume_Å3_per_atom": 19.51, "magnetic_order": "none", "dimensions_of_bonding": 3, "is_polar": false, "nearest_neighbours_Å": {"Pd–Ga": 2.52, "Ca–Ga": 2.99}, "neighbours": {"Ca": "4 Ga (1 at 2.99, 2 at 3.08 and 1 at 3.25 Å), 8 Pd at 3.01 to 3.67 Å and 1 Ca at 3.60 Å", "Pd1": "4 Ga at 2.61 Å, 2 Pd at 2.89 Å and 6 Ca (4 at 3.24 and 2 at 3.67 Å)", "Pd2": "3 Ga (2 at 2.52 and 1 at 2.59 Å), 4 Pd (1 at 2.89, 2 at 3.01 and 1 at 3.30 Å) and 5 Ca (2 at 3.01, 2 at 3.23 and 1 at 3.41 Å)", "Ga": "5 Pd (2 at 2.52, 1 at 2.59 and 2 at 2.61 Å) and 4 Ca (1 at 2.99, 2 at 3.08 and 1 at 3.25 Å)"}, "shortest_distances_of_other_pairs_Å": {"Ga–Ga": 3.48}, "lowest_mixture_of_other_formulas": [{"formula": "CaPd3Ga2", "space_group": "Imma", "share_of_atoms": 0.429, "formation_energy_eV_per_atom": -0.818, "structure_is_from": "our own calculations"}, {"formula": "Ca4Pd4Ga3", "space_group": "C2/c", "share_of_atoms": 0.393, "formation_energy_eV_per_atom": -0.79, "structure_is_by_analogy": true}, {"formula": "Ca2Pd2Ga", "space_group": "C2/c", "share_of_atoms": 0.179, "formation_energy_eV_per_atom": -0.8, "structure_is_from": "the Materials Project"}], "energy_above_that_mixture_meV_per_atom": 69}, "structure": {"cell": {"a": 10.751, "b": 3.889, "c": 7.138, "beta": 113.76}, "sites": [["Ca", "4i", 0.3731, 0, 0.241], ["Pd", "2a", 0, 0, 0], ["Pd", "4i", 0.1335, 0, 0.4416], ["Ga", "4i", 0.3535, 0, 0.7741]], "relaxed_in": "r²SCAN", "before_relaxation": {"source": "a calculated one from the Alexandria database", "space_group": "C2/m", "cell": {"a": 10.813, "b": 3.895, "c": 7.237, "beta": 113.84}, "sites": [["Ca", "4i", 0.3744, 0, 0.2398], ["Pd", "2a", 0, 0, 0], ["Pd", "4i", 0.131, 0, 0.4427], ["Ga", "4i", 0.3517, 0, 0.7747]]}}, "notes_on_the_results": {"notes": ["No lower state came from starting with parallel spins."]}, "run_times": {"relaxation_and_ground_state": ["The learned potential PET-MAD, first guess at the structure, which DFT may not use (7 atoms): 15 s on 4 vCPUs (AMD EPYC).", "r²SCAN single point, 4 runs (7 atoms): from 10 s (240 k-points, light settings) to 19 s (240 k-points, spin-polarised, light settings) on 4 vCPUs (AMD EPYC), summing to 61 s.", "r²SCAN single point (7 atoms, 756 k-points): 9 s on 16 vCPUs (AMD EPYC).", "r²SCAN relaxation, 2 runs (7 atoms): 14 s (288 k-points, 6 steps) and 20 s (756 k-points, 5 steps) on 16 vCPUs (AMD EPYC).", "r²SCAN single point with band energies (7 atoms, 384 k-points, bands at 451 k-points): 16 s on 16 vCPUs (AMD EPYC).", "Together these used 21 vCPU-minutes."]}}